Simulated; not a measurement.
{"material": "amorphous BGaO₃ on monolayer MoS₂", "family": "amorphous insulators on monolayer channels", "design": {"channel": "MoS2", "host": "Ga", "guest": "B", "share": 0.5, "nitrogen": 0}, "what": "one cell of amorphous BGaO₃", "formula": "Ga25B25O75", "method": "Quenched from the melt with the learned potential PET-MAD, which also gave the vibrations, and relaxed with its cell in r²SCAN (our DFT code). The gap with vibrations is from one snapshot, so its difference from the gap at rest is noisy. A gap is at Γ. It passes over one filled level for every 20 anions, and up to as many empty ones that are spread over fewer than ten atoms. The optical permittivity is from r²SCAN in VASP.", "check_against_measurements": {"summary": "This method failed its check, against 20 barriers for holes by photoemission on MoS₂ and WS₂ of one or more layers. A change of insulator was 1.31 eV off (root mean square), where 0.5 was allowed and predicting no change gives 1.28. The values were 1.0 eV off, and the worst, one each of TiO₂ and ZnO, 2.5 eV. Three changes of channel on silica were 0.95 eV off, against 0.57. Six conduction edges by internal photoemission were from 0.4 eV too low to 1.4 eV too high. These figures are from before hydrogen was tethered to the anions in the melt. The channel's gap, which the barrier for electrons subtracts, is unchecked, as are the density, the permittivity and the bonds.", "properties": {}}, "caveats": ["By our own rule, a cell is partly crystallised if its cations' strongest Bragg peak is over half a perfect crystal's. Glassy ones have 0.15 to 0.4 of it, and some lie between.", "The hybrid's gaps of these glasses can miss those of real films by about 2 eV either way. Silica's is 9.9 eV against a measured 8.9 (Afanas'ev and Stesmans, 2000)."], "quench_ps": 13.8, "partly_crystallised": false, "density_g_cm3": 3.168, "optical_permittivity_zz": 2.507, "gap_ev": {"r2scan": 3.862, "hse06": 5.052, "dielectric_dependent_pbe0": 7.345, "dielectric_dependent_pbe0_with_vibrations": 6.982}, "cations": {"B": {"anions_around": 3.04, "median_bond_angstrom": 1.376}, "Ga": {"anions_around": 4.28, "median_bond_angstrom": 1.877}}, "largest_force_left_ev_angstrom": 0.044, "structure_from_learned_potential": {"lattice_angstrom": [[11.96, 0.0, 0.0], [0.0, 11.96, 0.0], [0.0, 0.0, 11.96]], "sites_fractional": [["Ga", 0.9904, 0.7793, 0.1067], ["O", 0.1493, 0.4305, 0.5121], ["O", 0.8064, 0.117, 0.0459], ["O", 0.8575, 0.4556, 0.2939], ["O", 0.1832, 0.7277, 0.5668], ["O", 0.508, 0.3901, 0.4941], ["O", 0.616, 0.6981, 0.6119], ["Ga", 0.4341, 0.4309, 0.0485], ["O", 0.7026, 0.8731, 0.0043], ["O", 0.9504, 0.4756, 0.535], ["O", 0.8957, 0.9649, 0.8652], ["O", 0.5329, 0.9393, 0.4402], ["O", 0.0797, 0.4982, 0.6865], ["O", 0.8851, 0.6967, 0.3724], ["B", 0.9864, 0.9159, 0.9163], ["O", 0.0769, 0.6945, 0.0193], ["Ga", 0.7852, 0.7089, 0.2512], ["B", 0.5042, 0.0943, 0.1433], ["Ga", 0.1619, 0.7467, 0.8985], ["Ga", 0.7493, 0.7568, 0.6536], ["O", 0.7046, 0.5375, 0.5273], ["Ga", 0.3733, 0.3481, 0.808], ["Ga", 0.1564, 0.4608, 0.3654], ["B", 0.8609, 0.9227, 0.7601], ["Ga", 0.155, 0.3212, 0.8812], ["Ga", 0.1856, 0.4714, 0.1325], ["B", 0.1298, 0.8292, 0.5569], ["O", 0.1217, 0.1453, 0.4561], ["O", 0.8336, 0.6303, 0.6895], ["B", 0.862, 0.5663, 0.7787], ["B", 0.1805, 0.5298, 0.7551], ["B", 0.3514, 0.6359, 0.9911], ["O", 0.7566, 0.3126, 0.5512], ["O", 0.8477, 0.4469, 0.7516], ["Ga", 0.6501, 0.3227, 0.4475], ["Ga", 0.9066, 0.9298, 0.5279], ["B", 0.608, 0.821, 0.0341], ["O", 0.2463, 0.791, 0.7443], ["O", 0.1822, 0.2117, 0.6343], ["O", 0.2406, 0.8727, 0.1585], ["Ga", 0.5748, 0.0649, 0.3696], ["O", 0.6546, 0.772, 0.3008], ["B", 0.1841, 0.8221, 0.2377], ["O", 0.6998, 0.5709, 0.262], ["Ga", 0.805, 0.4449, 0.6014], ["O", 0.0644, 0.8239, 0.2379], ["B", 0.2292, 0.906, 0.7098], ["O", 0.893, 0.5966, 0.8808], ["O", 0.5352, 0.5313, 0.112], ["O", 0.1985, 0.3414, 0.0407], ["Ga", 0.6636, 0.8686, 0.4214], ["B", 0.8417, 0.1828, 0.1417], ["O", 0.9312, 0.9436, 0.6746], ["B", 0.2783, 0.2712, 0.0907], ["B", 0.319, 0.0692, 0.0879], ["O", 0.781, 0.8403, 0.5192], ["O", 0.1016, 0.3666, 0.2587], ["O", 0.9664, 0.9147, 0.0326], ["O", 0.8613, 0.7111, 0.1267], ["Ga", 0.9201, 0.3324, 0.8302], ["O", 0.2773, 0.9914, 0.7571], ["O", 0.2982, 0.7377, 0.9771], ["B", 0.0176, 0.123, 0.5003], ["Ga", 0.4353, 0.2511, 0.5249], ["O", 0.2818, 0.2261, 0.8567], ["O", 0.0764, 0.8713, 0.8667], ["O", 0.472, 0.3865, 0.9112], ["O", 0.2189, 0.7573, 0.3276], ["B", 0.764, 0.1627, 0.9399], ["B", 0.4969, 0.4257, 0.6037], ["O", 0.236, 0.4277, 0.7984], ["O", 0.0342, 0.505, 0.1076], ["O", 0.82, 0.9405, 0.2109], ["O", 0.6162, 0.7056, 0.067], ["O", 0.3089, 0.1936, 0.4803], ["Ga", 0.3726, 0.8404, 0.0853], ["O", 0.0628, 0.5851, 0.3646], ["O", 0.5817, 0.1013, 0.2233], ["B", 0.5403, 0.6236, 0.0435], ["O", 0.1639, 0.9197, 0.6147], ["Ga", 0.918, 0.5493, 0.4027], ["O", 0.3715, 0.3191, 0.1332], ["O", 0.7662, 0.8622, 0.7582], ["Ga", 0.0198, 0.5564, 0.9555], ["O", 0.5094, 0.8758, 0.0332], ["O", 0.9895, 0.1749, 0.6011], ["O", 0.313, 0.9991, 0.9981], ["Ga", 0.336, 0.0778, 0.8643], ["O", 0.6717, 0.3775, 0.3082], ["Ga", 0.8131, 0.9534, 0.0575], ["O", 0.4624, 0.6362, 0.9595], ["O", 0.4588, 0.6139, 0.3743], ["B", 0.0662, 0.4692, 0.5794], ["O", 0.4196, 0.7215, 0.1858], ["O", 0.5233, 0.1337, 0.0374], ["B", 0.2349, 0.7021, 0.6668], ["O", 0.8198, 0.2404, 0.8856], ["O", 0.5409, 0.5194, 0.6443], ["O", 0.2601, 0.5972, 0.6937], ["O", 0.8246, 0.1379, 0.2443], ["O", 0.7308, 0.0135, 0.3708], ["O", 0.0239, 0.4001, 0.9169], ["O", 0.3061, 0.5404, 0.0373], ["O", 0.9487, 0.0501, 0.4498], ["B", 0.6204, 0.5879, 0.5896], ["B", 0.736, 0.4652, 0.2859], ["O", 0.6688, 0.1176, 0.9021], ["Ga", 0.0436, 0.7367, 0.3657], ["B", 0.7927, 0.0297, 0.2746], ["O", 0.4839, 0.1014, 0.8438], ["B", 0.205, 0.1847, 0.5239], ["O", 0.2581, 0.5215, 0.2642], ["O", 0.8876, 0.2826, 0.1206], ["O", 0.0381, 0.8334, 0.487], ["Ga", 0.9663, 0.3898, 0.1899], ["O", 0.5603, 0.191, 0.4573], ["O", 0.1366, 0.5981, 0.8487], ["Ga", 0.5536, 0.6517, 0.2627], ["Ga", 0.3352, 0.6558, 0.2993], ["B", 0.073, 0.2105, 0.6696], ["O", 0.0469, 0.25, 0.7747], ["O", 0.2507, 0.1609, 0.0906], ["B", 0.5566, 0.1149, 0.9286], ["O", 0.4361, 0.3432, 0.6631], ["O", 0.3986, 0.0515, 0.1693]]}, "structure_after_r2scan": {"lattice_angstrom": [[11.864, 0.005, 0.174], [0.005, 11.767, 0.038], [0.174, 0.038, 12.065]], "sites_fractional": [["Ga", 0.992, 0.7804, 0.1074], ["O", 0.1633, 0.4302, 0.5086], ["O", 0.8064, 0.1216, 0.0501], ["O", 0.854, 0.463, 0.3012], ["O", 0.1751, 0.729, 0.5664], ["O", 0.5239, 0.3962, 0.4935], ["O", 0.6434, 0.6844, 0.5824], ["Ga", 0.4339, 0.4257, 0.0452], ["O", 0.7089, 0.8699, 0.0136], ["O", 0.9616, 0.4503, 0.535], ["O", 0.8914, 0.9627, 0.8702], ["O", 0.526, 0.9338, 0.4438], ["O", 0.0852, 0.4884, 0.6845], ["O", 0.8745, 0.7034, 0.3799], ["B", 0.9868, 0.9183, 0.917], ["O", 0.0742, 0.698, 0.0114], ["Ga", 0.7843, 0.7102, 0.2553], ["B", 0.4975, 0.0887, 0.14], ["Ga", 0.1652, 0.7486, 0.8921], ["Ga", 0.7566, 0.7582, 0.653], ["O", 0.7509, 0.5207, 0.5148], ["Ga", 0.3792, 0.3476, 0.8052], ["Ga", 0.1467, 0.4631, 0.3642], ["B", 0.8579, 0.9218, 0.766], ["Ga", 0.1585, 0.3196, 0.8834], ["Ga", 0.1816, 0.4732, 0.1309], ["B", 0.1263, 0.8344, 0.5555], ["O", 0.1113, 0.1723, 0.4575], ["O", 0.8411, 0.6308, 0.6876], ["B", 0.863, 0.5603, 0.7731], ["B", 0.1829, 0.5278, 0.7508], ["B", 0.3544, 0.6361, 0.988], ["O", 0.7524, 0.2842, 0.5444], ["O", 0.8509, 0.4374, 0.7461], ["Ga", 0.6553, 0.3068, 0.436], ["Ga", 0.906, 0.9425, 0.5346], ["B", 0.6102, 0.8207, 0.0407], ["O", 0.2448, 0.7927, 0.7379], ["O", 0.1807, 0.2161, 0.6361], ["O", 0.234, 0.8691, 0.1556], ["Ga", 0.5623, 0.0584, 0.3645], ["O", 0.6527, 0.7793, 0.3031], ["B", 0.1778, 0.8219, 0.2391], ["O", 0.6934, 0.5732, 0.2646], ["Ga", 0.8234, 0.4017, 0.6001], ["O", 0.0576, 0.822, 0.24], ["B", 0.2287, 0.9098, 0.7046], ["O", 0.8877, 0.5848, 0.8772], ["O", 0.535, 0.5226, 0.1091], ["O", 0.1968, 0.3412, 0.0398], ["Ga", 0.6633, 0.8698, 0.4276], ["B", 0.838, 0.1914, 0.1434], ["O", 0.9299, 0.9459, 0.6803], ["B", 0.2736, 0.2683, 0.09], ["B", 0.3126, 0.0644, 0.0856], ["O", 0.7793, 0.8549, 0.5262], ["O", 0.0955, 0.3696, 0.2564], ["O", 0.9693, 0.919, 0.0334], ["O", 0.8629, 0.7093, 0.1307], ["Ga", 0.9214, 0.3317, 0.8396], ["O", 0.2769, 0.9951, 0.7527], ["O", 0.3005, 0.7388, 0.9708], ["B", 0.0094, 0.1431, 0.5068], ["Ga", 0.431, 0.2664, 0.5168], ["O", 0.2872, 0.224, 0.8559], ["O", 0.0782, 0.8765, 0.8644], ["O", 0.4751, 0.3859, 0.9075], ["O", 0.212, 0.7609, 0.3307], ["B", 0.762, 0.1621, 0.9452], ["B", 0.5252, 0.4202, 0.6053], ["O", 0.2408, 0.4275, 0.7977], ["O", 0.0307, 0.5109, 0.1059], ["O", 0.8223, 0.945, 0.2155], ["O", 0.615, 0.7036, 0.0767], ["O", 0.3013, 0.2175, 0.4732], ["Ga", 0.3701, 0.8411, 0.0819], ["O", 0.0473, 0.5845, 0.3816], ["O", 0.5747, 0.0929, 0.2186], ["B", 0.5414, 0.6195, 0.0471], ["O", 0.1643, 0.9254, 0.6112], ["Ga", 0.8959, 0.5522, 0.4261], ["O", 0.3673, 0.3142, 0.132], ["O", 0.7633, 0.858, 0.7641], ["Ga", 0.017, 0.5589, 0.9526], ["O", 0.512, 0.8778, 0.0354], ["O", 0.9839, 0.1887, 0.612], ["O", 0.3116, 0.994, 0.9959], ["Ga", 0.339, 0.0732, 0.8622], ["O", 0.6722, 0.373, 0.3023], ["Ga", 0.8152, 0.9564, 0.0641], ["O", 0.4683, 0.6381, 0.9617], ["O", 0.4526, 0.6165, 0.373], ["B", 0.0753, 0.4588, 0.5779], ["O", 0.4158, 0.7235, 0.1851], ["O", 0.516, 0.1323, 0.0353], ["B", 0.2311, 0.7029, 0.6617], ["O", 0.8093, 0.2463, 0.8887], ["O", 0.5952, 0.4987, 0.6446], ["O", 0.2624, 0.597, 0.6863], ["O", 0.819, 0.1461, 0.2459], ["O", 0.7232, 0.0189, 0.3714], ["O", 0.0259, 0.4004, 0.9198], ["O", 0.3065, 0.5397, 0.0342], ["O", 0.9405, 0.069, 0.4588], ["B", 0.6622, 0.5728, 0.5769], ["B", 0.7336, 0.467, 0.287], ["O", 0.6718, 0.1058, 0.9094], ["Ga", 0.0337, 0.7379, 0.371], ["B", 0.7891, 0.0354, 0.2769], ["O", 0.4892, 0.0919, 0.8437], ["B", 0.1983, 0.2047, 0.5223], ["O", 0.2476, 0.5283, 0.2607], ["O", 0.8817, 0.2934, 0.1208], ["O", 0.0347, 0.8426, 0.4877], ["Ga", 0.9595, 0.3995, 0.1942], ["O", 0.5477, 0.1901, 0.4454], ["O", 0.1349, 0.5995, 0.8412], ["Ga", 0.5502, 0.662, 0.2637], ["Ga", 0.3292, 0.6576, 0.2995], ["B", 0.0724, 0.2132, 0.6784], ["O", 0.0488, 0.2418, 0.7866], ["O", 0.2431, 0.1566, 0.0887], ["B", 0.5569, 0.1072, 0.9297], ["O", 0.4509, 0.3449, 0.6623], ["O", 0.3904, 0.0452, 0.1668]]}, "run_times": ["r²SCAN and HSE06 on the channel in our DFT code, 2 runs (3 to 12 atoms): 8 to 30 s each on 16 vCPUs (AMD EPYC, Intel Xeon).", "melt, quench and vibrations of the glass with PET-MAD, 6 runs (125 atoms): 2,624 to 2,868 s each on 4 vCPUs (AMD EPYC).", "r²SCAN relaxation of the glass in our DFT code, 6 runs (125 atoms): 252 to 735 s each on 16 vCPUs (AMD EPYC).", "levels of the glass in our DFT code, once with HSE06 and twice with dielectric-dependent PBE0, 6 runs (125 atoms): 274 to 539 s each on 16 vCPUs (AMD EPYC, Intel Xeon).", "melt and quench of the film with PET-MAD, 16 runs (152 atoms): 1,190 to 2,886 s each on 4 vCPUs (AMD EPYC, Intel Xeon).", "relaxation of the sheet on the film with PET-MAD and D3, 16 runs (188 atoms): 301 to 707 s each on 4 vCPUs (AMD EPYC, Intel Xeon).", "r²SCAN+rVV10 relaxation of the stack in our DFT code, 16 runs (188 atoms): 65 to 284 s each on 16 vCPUs (AMD EPYC, Intel Xeon)."]}